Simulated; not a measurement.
{"formula": "KF", "space_group": "Fm-3m", "property": "sound speeds, the Debye temperature, and rough estimates of the thermal conductivity", "method": {"name": "Christoffel's equation for sound, starting from the crystal as relaxed in optB86b-vdW", "program": "VASP 6.6.1", "run_in": "optB86b-vdW", "by_quantity": ["Debye temperature, longitudinal speed of sound, transverse speed of sound: optB86b-vdW, from the elastic constants"], "in_general": "The elastic constants, from strained cells in the ground state's own method, give the speeds and the Debye temperature. Cahill's model gives the conductivity of a glass, and Slack's formula a rough one for the crystal, with no scattering calculated and the anharmonicity guessed from Poisson's ratio. In our test on 51 measured crystals, with r²SCAN's elastic constants, Slack's was typically off by a factor of 2.6, either way. The ground state's own program gives the stresses. Our own scripts fit the elastic constants to them, and apply the published formulas."}, "structure": {"cell": {"a": 5.324}, "sites": [["K", "4a", 0, 0, 0], ["F", "4b", 0.5, 0.5, 0.5]], "relaxed_in": "optB86b-vdW", "starting_structure": "a measured one from the Crystallography Open Database"}, "values": {"longitudinal_sound_speed_of_a_polycrystal_in_km/s": 4.77, "shear_sound_speed_of_a_polycrystal_in_km/s": 2.68, "Debye_mean_of_the_sound_speeds_in_km/s": 2.91, "highest_sound_speed_in_any_direction_in_km/s": 5.45, "lowest_sound_speed_in_any_direction_in_km/s": 2.21, "acoustic_impedance_of_a_polycrystal_in_MRayl": 12.2, "Debye_temperature_from_the_elastic_constants_in_K": 326, "least_lattice_thermal_conductivity_at_300_K_by_Cahill's_model_in_W/(m_K)": 0.73, "lattice_thermal_conductivity_at_300_K_by_Slack's_formula_in_W/(m_K)": 6.9}, "notes_on_the_results": {"notes": ["Sound, from the elastic constants by VASP's optB86b-vdW: in a polycrystal 4.77 km/s lengthwise and 2.68 in shear, from a bulk modulus of 33.7 GPa, a shear modulus of 18.3 GPa and a density of 2.56 g/cm³. Its acoustic impedance is 12.2 MRayl.", "The three waves' speeds in km/s are 5.45, 2.21 and 2.21 along a. Over all directions they range from 2.21 to 5.45.", "Debye temperature: 326 K, from a mean speed of 2.91 km/s, which is over the single crystal's directions and weights the slowest waves most.", "Cahill's model gives 0.73 W/(m K) at 300 K for the conductivity that its lattice would have as a glass, which is roughly the least that it could have.", "Slack's formula gives 6.9 W/(m K) at 300 K, for 2 atoms in the primitive cell and a Grüneisen parameter of 1.60, which is only guessed from Poisson's ratio, 0.27. No scattering of phonons was calculated."]}, "run_times": {"this_calculation": ["The learned potential PET-OMat, finite-difference Hessian to precondition DFT's relaxation, 2 runs (2 atoms): 1 s each on 4 vCPUs (AMD EPYC).", "VASP, optB86b-vdW relaxation in a fixed cell for the elastic constants, 2 runs (2 atoms, 8×8×8 k-mesh, 1 step): 15 to 19 s each on 16 vCPUs (AMD EPYC).", "Together these used 9.2 vCPU-minutes."]}}